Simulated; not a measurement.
{"material": "amorphous Zr₆₅Ta₂₉Hf₆ oxide", "nominal_atomic_percent": {"Hf": 1.91, "O": 68.2, "Ta": 9.22, "Zr": 20.67}, "how_its_cells_were_made": "The learned potential PET-MAD-S 1.6 cooled 6 melts of about 101 atoms (starting temperature 4000 to 4400 K) at 88 to 97 K/ps, with its pressure corrected to DFT's, to 45% of their starting temperature, and then to 300 K in a few ps. VASP, in r²SCAN+rVV10 without spin, then relaxed each glass's atoms and volume at 0 K. Springs kept the hot anions from pairing. So fast a quench leaves more disorder than a real glass has, and the composition may really crystallise or unmix.", "cell": "Number 1 of 6. One cell's values scatter about the glass's.", "atoms_in_the_cell": {"Hf": 2, "O": 71, "Ta": 10, "Zr": 21}, "structure": {"method": "A learned potential's quench, last relaxed in r²SCAN+rVV10 by our DFT code.", "cubic_cell_side_angstrom": 10.952, "positions_angstrom": {"Hf": [[2.04, 6.02, 5.81], [7.57, 2.46, 0.27]], "O": [[0.11, 9.7, 8.3], [2.05, 9.29, 10.3], [4.03, 4.06, 9.74], [10.93, 2.36, 2.61], [2.64, 1.45, 3.33], [8.9, 10.82, 8.01], [9.37, 5.94, 4.82], [9.33, 5.52, 0.32], [1.23, 7.82, 2.21], [0.03, 5.24, 2.81], [5.48, 5.86, 9.1], [5.84, 7.5, 3.55], [7.09, 1.4, 9.58], [1.8, 1.49, 5.79], [3.27, 2.92, 7.29], [5.03, 10.72, 7.92], [1.57, 9.87, 4.29], [3.7, 7.87, 2.1], [4.79, 4.18, 4.92], [4.18, 9.54, 3.98], [3.07, 8.03, 5.62], [9.99, 6.17, 8.64], [3.78, 1.38, 9.42], [4.24, 0.77, 5.92], [1.56, 7.46, 7.55], [10.67, 10.82, 5.77], [8.35, 6.62, 2.64], [7.95, 7.16, 6.86], [6.56, 4.14, 0.03], [4.28, 10.54, 1.41], [6.06, 8.37, 6.04], [3.39, 2.49, 0.91], [8.94, 8.68, 4.17], [7.54, 7.22, 9.4], [1.57, 4.5, 0.43], [2.12, 4.03, 5.26], [1.0, 1.5, 10.89], [3.52, 6.59, 10.61], [7.32, 9.05, 1.28], [4.5, 8.15, 8.16], [6.13, 6.79, 0.82], [7.13, 0.8, 6.43], [3.0, 6.25, 3.9], [9.67, 8.28, 10.26], [0.85, 7.47, 4.78], [8.92, 0.66, 4.01], [8.32, 4.56, 6.89], [5.81, 5.7, 6.82], [6.84, 5.37, 4.39], [1.5, 1.4, 8.33], [5.14, 1.96, 3.68], [7.78, 2.82, 4.92], [8.48, 0.85, 1.45], [9.78, 8.38, 1.7], [5.83, 3.16, 7.25], [4.19, 5.05, 1.71], [0.98, 6.94, 10.67], [6.7, 10.49, 3.23], [10.11, 2.12, 7.58], [2.61, 10.04, 7.26], [7.08, 9.25, 8.35], [8.24, 3.22, 2.36], [10.23, 10.69, 10.74], [0.33, 5.09, 6.51], [3.2, 5.58, 7.37], [0.98, 3.86, 8.89], [6.06, 1.74, 1.44], [10.48, 2.64, 5.1], [10.12, 7.96, 6.68], [10.87, 10.72, 2.26], [9.56, 2.57, 10.75]], "Ta": [[4.2, 1.33, 2.02], [2.63, 8.35, 3.7], [6.26, 7.35, 7.97], [3.31, 0.88, 7.7], [9.62, 5.99, 6.82], [5.19, 5.41, 0.03], [10.44, 1.35, 1.05], [6.86, 0.19, 8.17], [6.76, 4.13, 5.89], [4.54, 4.46, 7.94]], "Zr": [[8.69, 9.98, 2.57], [2.69, 7.86, 9.13], [7.17, 1.59, 3.27], [10.31, 7.09, 3.25], [4.93, 5.68, 3.5], [7.54, 7.34, 4.67], [9.11, 8.61, 8.39], [8.24, 7.2, 0.6], [0.93, 3.06, 6.87], [10.91, 5.17, 10.2], [0.34, 8.96, 0.35], [9.73, 3.87, 3.54], [9.12, 1.17, 6.04], [2.37, 2.76, 10.08], [2.3, 6.19, 1.25], [5.47, 9.08, 2.2], [0.69, 0.83, 4.09], [4.44, 9.51, 6.09], [0.89, 9.09, 6.35], [3.52, 2.46, 4.98], [10.69, 0.6, 8.93]]}}, "density": {"method": "The volume that VASP's r²SCAN+rVV10 gave after the learned potential's quench.", "known_error": "It was 4% from the measured density (root mean square) in 45 oxide glasses and dense films.", "g_per_cm3": 6.6}, "thermal_conductivity": {"method": "Calculated by the harmonic theory of Allen and Feldman, in r²SCAN+rVV10 without spin, by our plane-wave PAW DFT code. That relaxed the cell's atoms again at its volume, to 0.003 eV/Å, and found its force constants by perturbation theory, at 500 eV and Γ. They were interpolated to 4×4×4 wavevectors, with the long-ranged forces of the Born charges. A mode's diffusivity sums its couplings to the others by the heat flux, and we gave that sum's delta function a Gaussian's standard deviation of 1.1 meV, which is four spacings of the lower half of the modes. The modes have Bose–Einstein statistics, and the structure is frozen at every temperature. Anharmonicity, the long free paths of sound waves, any electrons' heat and a film's interfaces are left out.", "known_error": "It usually reads low, and it failed its check on films. For about 55 bulk oxide glasses at room temperature, it gave a median 0.8 of the measured value, and 0.65 to 1.1 for eight in ten. About a quarter of those were measured as diffusivities, which we multiplied by our own heat capacities. For 19 oxide and nitride films the median was 0.8 too, but that range was 0.5 to 1.6, and it predicted the changes between one laboratory's films no better than assuming none. In–Zn and In–Ga–Zn oxides read 0.45 to 0.75, and no oxide of Hf or Zr could be checked. Other temperatures are nearly unchecked, and the cold values can be much lower still, as Si₃N₄'s was at 100 K.", "cautions": ["Some of these results are doubtful; see the notes after them."], "at_300_k_w_per_m_k": 0.874, "along_x_y_and_z_at_300_k_w_per_m_k": [0.942, 0.859, 0.821], "by_temperature_w_per_m_k": {"100 K": 0.417, "150 K": 0.589, "200 K": 0.716, "250 K": 0.808, "300 K": 0.874, "400 K": 0.957, "500 K": 1.0, "600 K": 1.03}, "notes_on_the_results": {"cautions": ["In this cell, some interpolated modes away from Γ are imaginary, and are left out."]}}, "dielectric_response": {"method": "Perturbation theory in r²SCAN+rVV10 by our DFT code, on a shifted 2×2×2 mesh, with the ions' part from the harmonic modes at Γ. One soft mode can dominate that part in a cell.", "known_error": "These weren't themselves checked against measurements. In 356 oxide cells both constants were a median 2% above those of a method in VASP, whose static constant erred by about 25% against measured oxides. That one was 1.6 to 1.8 times too high for five of nine films with much La or Zr, and only 0.4 to 0.6 of the four highest measured constants, those of Nb₂O₅, SrTa₂O₆, LaLuO₃ and a bismuth borate.", "electronic_dielectric_constant": 4.62, "static_dielectric_constant": 22.8, "mean_born_charges_e": {"Hf": 5.48, "O": -2.53, "Ta": 5.98, "Zr": 5.17}}, "run_times": ["r²SCAN+rVV10 relaxation, perturbation theory with a field and Allen–Feldman sums in our DFT code (104 atoms): 674 s on 16 vCPUs (AMD EPYC)."]}